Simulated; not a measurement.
{"formula": "K2U3O8(IO3)4", "space_group": "P-1", "property": "effective masses", "method": {"name": "r²SCAN without spin–orbit coupling or phonons, as the bare bands' conductivity masses, averaged over each edge's carriers at 300 K", "program": "The DFT code and BoltzTraP2 26.3.1"}, "notes": ["A carrier's mass is the harmonic mean over directions.", "The distance to the next band is the least at one k-point, among the states within 0.1 eV of the edge.", "A density-of-states mass gives the effective density of states at 300 K, and can lie under the conductivity mass where a band isn't parabolic.", "Values are capped at 50 mₑ. A heavier mass is only rough, and the interpolation's noise can make it far too light.", "In reality an actinide's 5f bands are much changed by spin–orbit coupling and by correlation, which are left out, so the figures for any edge that is made of them are only a rough guide.", "Coordinates of k are in the reciprocal axes of the conventional cell.", "The remaining notes are on the crystal's structure and ground state.", "Where empty 5f levels set the gap, that in r²SCAN can be far narrower than a hybrid functional's, and we haven't tested it against measurement.", "With spin–orbit coupling a gap in r²SCAN is usually too narrow, so it needn't be nearer the real one than the gap without."], "caution": "Some of these results are doubtful; see the notes after them.", "values": {"electron_mass_mₑ": 36, "electron_masses_by_direction_mₑ": {"along a": 13, "at 19° from [01−1]": "over 50", "at 24° from the normal to the ac plane": "over 50"}, "electron_density_of_states_mass_mₑ": 22, "effective_density_of_conduction_states_at_300_K_per_cm3": 2.5e+21, "conduction_bottom_at": "zone-boundary point k = (0, 0.5, 0)", "distance_to_the_next_conduction_band_eV": 0.0, "hole_mass_mₑ": 26, "hole_masses_by_direction_mₑ": {"at 10° from a": 14, "at 21° from the normal to the ac plane": 26, "at 22° from the normal to the ab plane": "over 50"}, "hole_density_of_states_mass_mₑ": 13, "effective_density_of_valence_states_at_300_K_per_cm3": 1.1e+21, "valence_top_at": "zone-boundary point k = (0, 0, 0.5)", "distance_to_the_next_valence_band_eV": 0.28}, "structure": {"cell": {"a": 7.058, "b": 7.879, "c": 9.078, "alpha": 92.89, "beta": 105.37, "gamma": 91.31}, "sites": [["K", "2i", 0.25, 0.603, 0.8376], ["U", "1a", 0, 0, 0], ["U", "2i", 0.4503, 0.0843, 0.8074], ["I", "2i", 0.123, 0.797, 0.3786], ["I", "2i", 0.2923, 0.3471, 0.4357], ["O", "2i", 0.0432, 0.2832, 0.4405], ["O", "2i", 0.0472, 0.2149, 0.0816], ["O", "2i", 0.0855, 0.5919, 0.2798], ["O", "2i", 0.1077, 0.1052, 0.7099], ["O", "2i", 0.2267, 0.9044, 0.2361], ["O", "2i", 0.3088, 0.9858, 0.9856], ["O", "2i", 0.347, 0.5283, 0.5719], ["O", "2i", 0.4269, 0.1878, 0.558], ["O", "2i", 0.4282, 0.8692, 0.7246], ["O", "2i", 0.4697, 0.302, 0.8857]], "relaxed_in": "r²SCAN", "starting_structure": "a measured one from the Crystallography Open Database"}, "ground_state": {"method": "r²SCAN", "program": "dft", "energy_above_hull_meV_per_atom": 0, "magnetic_order": "none"}, "notes_on_the_results": {"notes": ["The conduction band comes within 0.02 eV of its bottom at a point near k = (−0.01, 0.1, 0.21) too.", "Electrons, whose edge lies at the zone-boundary point k = (0, 0.5, 0): 12.6 mₑ along a, 280 at 19° from [01−1] and over 740 at 24° from the normal to the ac plane, with a harmonic mean of 35.6. Their band comes within 0.02 eV of that edge at a point near k = (−0.01, 0.1, 0.21), where the gap counts as direct. Their density-of-states mass, with all bands and valleys, is 21.7 mₑ. At the edge's own wavevector, the next band lies 0.03 eV higher. Among the states within 0.1 eV of the edge, that vertical distance falls to zero.", "The valence band comes within 0.02 eV of its top at a point near k = (−0.01, 0.1, 0.21) too.", "Holes, whose edge lies at the zone-boundary point k = (0, 0, 0.5): 14.4 mₑ at 10° from a, 26.3 at 21° from the normal to the ac plane and 110 at 22° from the normal to the ab plane, with a harmonic mean of 25.7. Their band comes within 0.02 eV of that edge at a point near k = (−0.01, 0.1, 0.21), where the gap counts as direct. Their density-of-states mass, with all bands and valleys, is 12.8 mₑ. At the edge's own wavevector, the next band lies 0.47 eV lower. Among the states within 0.1 eV of the edge, that vertical distance falls to about 0.28 eV.", "HSE06 puts the conduction bottom at zone-boundary point k = (0.5, 0.5, −0.5), so the electrons' masses may differ from these.", "HSE06 puts the valence top at zone-boundary point k = (0.5, 0, −0.5), so the holes' masses may differ from these."], "on_the_method": {"known_error": "We have no test on bands as narrow as its electrons' and holes', whose masses depend strongly on the functional, and whose real carriers often hop as small polarons."}}, "run_times": {"this_property": ["r²SCAN single point with band energies, 4 runs (29 atoms, 24 k-points): from 35 s (bands at 61 k-points) to 2.0 min (bands at 320 k-points) on 16 vCPUs (AMD EPYC), summing to 5.6 min.", "BoltzTraP2, band interpolation and Boltzmann transport (29 atoms, 12 bands, 326 irreducible k-points): 5 s on 4 vCPUs (Intel Xeon).", "Together these used 90 vCPU-minutes."]}}